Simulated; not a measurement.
{"formula": "Nb4Sn2CN", "space_group": "P-3m1", "property": "relaxed structure and formation energy", "method": {"name": "r²SCAN", "program": "dft", "known_error": "On alloys and other crystals with few anions or none in our tests, it missed measured formation enthalpies by 0.05 eV per atom and volumes by 1.5% on average. Its competing phases and elements may have used any of our builds. Put on one zero, their energies agreed within 0.13 meV per atom in nine of ten, but about one magnetic run in fifty ended in another state."}, "notes": ["A learned potential took the relaxation's first steps, and DFT finished it. No distortion of lower symmetry was looked for, except any that an order of spins or orbitals brings, so the crystal may be unstable against one.", "The values with spin–orbit coupling rest on a further run, with no atom moved. All the others leave it out.", "The hull is built from a list of measured and predicted phases of these elements, in the same method. Most of those were relaxed by a learned potential and then loosely by DFT, which in a few left the potential's cell as it was.", "In our tests the cohesive energies of 22 transition metals missed by 0.4 eV per atom on average, and a compound carries its elements' errors in proportion.", "The states at the Fermi level are averaged over about 0.1 eV.", "A label such as Nb1 counts that element's sites, in the structure's order.", "Our list of phases has no other structure of this formula, so none was compared."], "structure": {"cell": {"a": 3.273, "c": 13.62}, "sites": [["Nb", "2d", "1/3", "2/3", 0.0833], ["Nb", "2d", "1/3", "2/3", 0.4209], ["Sn", "2d", "1/3", "2/3", 0.7476], ["C", "1a", 0, 0, 0], ["N", "1b", 0, 0, 0.5]], "relaxed_in": "r²SCAN", "before_relaxation": {"source": "a calculated one from the Open Quantum Materials Database", "space_group": "P-3m1", "cell": {"a": 3.276, "c": 13.776}, "sites": [["Nb", "2d", "1/3", "2/3", 0.0834], ["Nb", "2d", "1/3", "2/3", 0.4202], ["Sn", "2d", "1/3", "2/3", 0.7481], ["C", "1a", 0, 0, 0], ["N", "1b", 0, 0, 0.5]]}}, "values": {"formation_energy_eV_per_atom": -0.561, "energy_above_hull_meV_per_atom": 76, "cohesive_energy_eV_per_atom": 6.14, "band_gap_eV": 0.0, "states_at_fermi_level_per_eV_per_atom": 0.42, "unenhanced_sommerfeld_coefficient_mJ_per_K2_per_mol_of_atoms": 0.99, "density_g_per_cm3": 8.35, "volume_Å3_per_atom": 15.8, "magnetic_order": "none", "formation_energy_with_spin_orbit_eV_per_atom": -0.562, "band_gap_with_spin_orbit_eV": 0.0, "states_at_fermi_level_with_spin_orbit_per_eV_per_atom": 0.42, "dimensions_of_bonding": 3, "is_polar": false, "nearest_neighbours_Å": {"Nb–N": 2.18, "Nb–C": 2.2, "Nb–Sn": 2.97}, "neighbours": {"Nb1": "3 C at 2.20 Å, 9 Nb (3 at 2.95 and 6 at 3.27 Å) and 3 Sn at 2.98 Å", "Nb2": "3 N at 2.18 Å, 9 Nb (3 at 2.87 and 6 at 3.27 Å) and 3 Sn at 2.97 Å", "Sn": "6 Nb (3 at 2.97 and 3 at 2.98 Å) and 6 Sn at 3.27 Å [anticuboctahedron]", "C": "6 Nb at 2.20 Å [CNb₆ octahedron, angles 84 to 96°]", "N": "6 Nb at 2.18 Å [NNb₆ octahedron, angles 82 to 98°]"}, "lowest_mixture_of_other_formulas": [{"formula": "Nb2SnC", "space_group": "P6_3/mmc", "share_of_atoms": 0.5, "formation_energy_eV_per_atom": -0.486, "structure_is_from": "the Materials Project"}, {"formula": "Nb2N", "space_group": "P-31m", "share_of_atoms": 0.375, "formation_energy_eV_per_atom": -1.052, "structure_is_from": "the Materials Project"}, {"formula": "Sn", "share_of_atoms": 0.125}], "energy_above_that_mixture_meV_per_atom": 76}, "notes_on_the_results": {"notes": ["Through its 3 C, Nb1 shares edges with 3 Nb, and corners with 9 Nb (Nb–C–Nb 96 to 180°). Through its 3 N, Nb2 shares edges with 3 Nb, and corners with 9 Nb (Nb–N–Nb 98 to 180°). That count leaves out Sn.", "The formation energy is relative to bcc Nb, grey Sn, graphite and N₂ molecules.", "No lower state came from starting with parallel spins."]}, "run_times": {"relaxation_and_ground_state": ["The learned potential PET-MAD, first guess at the structure, which DFT may not use (8 atoms): 14 s on 4 vCPUs (AMD EPYC).", "r²SCAN single point, 5 runs (8 atoms): from 6 s (324 k-points, light settings) to 14 s (324 k-points, spin-polarised, light settings) on 4 vCPUs (AMD EPYC), summing to 46 s.", "r²SCAN relaxation (8 atoms, 363 k-points, 5 steps): 6 s on 16 vCPUs (Intel Xeon).", "r²SCAN single point with band energies (8 atoms, 432 k-points, bands at 221 k-points): 9 s on 16 vCPUs (AMD EPYC).", "r²SCAN single point with density of states (8 atoms, 225 k-points, 1,800-point k-mesh for the density of states): 16 s on 4 vCPUs (AMD EPYC).", "r²SCAN+SOC single point with density of states (8 atoms, 225 k-points, 1,800-point k-mesh for the density of states): 17 s on 16 vCPUs (AMD EPYC).", "Together these used 14 vCPU-minutes."]}}